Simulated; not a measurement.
{"property": "capture of carriers at a defect's level", "host": "wurtzite GaN", "formula": "GaN", "space_group": "P6_3mc", "defect": "Al on a site of Ga next to an interstitial F", "symbol": "Al_Ga–F_i", "level": "(+1/0)", "series": ["Capture at the levels of Al_Ga–F_i in wurtzite GaN", "Capture at the (+1/0) level of Al_Ga in wurtzite GaN, alone and with a neighbouring defect", "Capture at the (+1/0) level of F_i in wurtzite GaN, alone and with a neighbouring defect"], "method": "Every value is calculated by DFT, and not measured, in our plane-wave PAW DFT code. Each is under its method's name: the screened hybrid HSE06; DD-r²SCAN, which is r²SCAN with a share of 1/ε∞ = 0.184 of unscreened exact exchange; the middle-range hybrid HISS; or plain r²SCAN, whose gap is too narrow. The cell has 156 sites, on r²SCAN's lattice, with one mean-value k-point and smooth cutoffs centred on 510 eV (HSE06 and HISS) and 570 eV (DD-r²SCAN and r²SCAN). Each charge's start came from a search of many sites, shapes and spins in r²SCAN and HSE06, on an earlier build. HSE06 relaxed those starts. To find two states that a downhill path joins, one charge's structure is then given the other charge and relaxed. Each method relaxed both states at those spins, and followed each along the line through the minima, with closed shells kept unpolarised. Lower electronic states were searched for at both minima's structures, and not at the other points. The points take a looser SCF tolerance than the default, which moved a test's energy by under 0.2 meV. Where the carrier leaves its orbital on the defect, the difference of the two curves is extended as a straight line. Levels have Kumagai and Oba's correction (Phys. Rev. B 89, 195205), and count from that method's own band edges. The ions beyond the cell are added, as a second vibration that a point charge displaces, to the relaxation energies, Huang–Rhys factors, light, barriers and cross-sections. Cross-sections follow Alkauskas, Yan and Van de Walle (Phys. Rev. B 90, 075202), on each method's anharmonic curves. All take HSE06's electron–phonon coupling with the bands within 26 meV of the edge, uncorrected for the cell's charge, and a point charge's Sommerfeld factor at HSE06's harmonic mean mass. That analysis is by our own code. There is no spin–orbit coupling, dispersion term, vibrational entropy or narrowing of the gap by vibrations.", "lab_check": {"result": "This kind missed most of the marks that were set before it was compared with measurements. Only its levels passed. The figures are HSE06's, mostly for Si, Ge and GaN, and no gate oxide or silicon nitride was checked.", "levels": "Passed in HSE06 and DD-r²SCAN, and missed in the other two. 55 of 57 were found, and missed by 0.13 eV on average (10% of the gap), and by up to 0.67. DD-r²SCAN's missed by 0.13, HISS's by 0.18 and r²SCAN's by 0.28. Differences within a host missed by 0.14 eV, which is 90% of their mean size, though those over 0.2 eV had the right sign in 93% of pairs. The only three in oxides (Ga₂O₃ and ZnO) were all about 0.4 eV too shallow (34 to 71% of their depth). HSE06's gaps of GaN and AlN are 8% too narrow, and the other hybrids' 5 to 16% too wide. Oxides' gaps may be further off.", "relaxation_energies": "Missed. 20 were too large by 0.17 eV on average (53% of the measured mean), as an offset and not a factor, and the other hybrids' were larger still. In GaN about 0.07 eV of that comes from how the measured ones are defined. Changes within a host were good to 28%, and those over 0.1 eV had the right sign in 96% of pairs. Ten phonon energies were 37% too low, largely as they leave out the ions beyond the cell.", "light": "Missed. All 16 energies were too low, by 0.45 eV on average (17%; DD-r²SCAN's missed by 12% and HISS's by 11%) and by up to 1.3 in ZnO, though changes over 0.2 eV within a host all had the right sign. Ten widths in GaN were within 11% on average, but their order was unreliable.", "cross_sections": "Missed badly. 30 of 44 got a value. The 16 that release under three times their relaxation energy were off by a median factor of 10, and by up to 10⁵. The other 14 were off by a median factor of about 6,000, and by up to 10¹⁰ or more, nearly all too low, as were all 7 at attractive centres.", "barriers": "Missed. The cross-sections' own had a value for only 11, which missed by 0.02 eV on average, or as much as their size. Of the 16 classical barriers on the curves, 8 were under 0.1 eV, and the rest were 0.12 to 2.3 eV. So a high barrier or a small cross-section here doesn't show that the real capture is slow."}, "known_error": "A random sample, of 69 levels of 25 defects, was repeated in HSE06 in a cell about twice as large, at one k-point. In gaps over 2 eV the levels moved by 0.3% of the gap on average, the relaxation energies by 1.5% of their mean and the barriers by 5% of theirs. In narrower gaps those were 1.3%, 7% and 27%, the last mostly in a few cases. Cross-sections typically moved under twofold, but at worst by over 10⁵ (in Ge). By the later, fuller set of those repeats, about one in nine distances between the minima, and one in seven Huang–Rhys factors, moved by 10% or more. Searching 26 crossings in all coordinates changed their barriers by about 20% of their mean, and lowered 5 by over 0.1 eV. In a small cell, VASP's HSE06 repeated 172 sums of the two relaxation energies to 0.3% of their mean in the wider gaps, and to 0.5% in the narrower. In one more it ended in another electronic state, and was 55% higher. A barrier that rests on an extended curve is rough. Searching 61 defects again, with three times the random moves, found a lower state at 7 of their 183 stable charges (4%).", "definitions": "Q is the mass-weighted distance along the straight line from the higher charge's minimum (x = 0) to the lower's (x = 1). A charge's relaxation energy is its energy at the other's structure above its own minimum. Its phonon energy is from the cell's curvature along Q about that minimum, and its Huang–Rhys factor counts the phonons in its relaxation. A barrier on the curves is the least classical energy at which the two states meet, with the carrier at its band's edge. Tunnelling or a crossing off the line can make a real activation energy far lower, and a repulsive centre's field adds to it. Marcus's is (released − λ)²/4λ, for the mean relaxation energy λ, where the two are within twofold. A capture is inverted if it releases more than the final charge's relaxation energy. Light's energies are vertical ones, between the level and that band's edge. They're given where they lie in the gap and both charges keep the carrier on the defect, and don't show that it glows. A width is at half height, for a Gaussian. It takes one vibration along the line for all those in the cell, and so is narrower than they would give wherever soft and stiff ones both take part. A cross-section is for direct capture by many phonons alone, into one final structure, and is the coefficient over √(3kT/m), with the density-of-states mass. It leaves out capture through excited or hydrogen-like states, other vibrations, Auger capture and light, so a real one can be far larger. The carrier is taken to be in its band, though many oxides trap holes by themselves. A host's atom between the sites, with an empty site beside it, has sometimes just swung aside by about 1 Å, with its bonds whole. A small v is a vacancy.", "notes_with_values_in_HSE06_unless_they_name_another_method": ["Some of these results are doubtful; see the notes after them."], "band_gap_eV": {"HSE06": 3.21, "DD-r²SCAN": 3.69, "HISS": 4.06, "r²SCAN": 2.36}, "level_above_valence_band_eV": {"HSE06": 0.75, "DD-r²SCAN": 0.73, "HISS": 1.03, "r²SCAN": 0.02}, "distance_between_the_minima_u½Å": {"HSE06": 5.28, "DD-r²SCAN": 5.32, "HISS": 5.26, "r²SCAN": 5.32}, "longest_move_of_an_atom_Å": {"HSE06": 1.03, "DD-r²SCAN": 1.05, "HISS": 1.04, "r²SCAN": 1.04}, "part_of_each_relaxation_energy_from_ions_beyond_the_cell_eV": 0.14, "states": [{"charge": 1, "net_spin_μB": 0, "structure_in_HSE06": "One Al lies 0.74 Å from a 4-fold site of Ga, with 1 F at 1.81 Å and 4 N at 1.85 to 2.41 Å. One F lies 0.99 Å from a 4-fold site of N, with 1 N at 1.48 Å and 1 Al at 1.81 Å. Those two atoms are 1.81 Å apart.", "relaxation_is_a_rough_one_from_an_extended_curve_in": "HSE06 and DD-r²SCAN", "relaxation_energy_eV": {"HSE06": 1.55, "DD-r²SCAN": 1.5, "HISS": 1.93, "r²SCAN": 0.82}, "phonon_energy_meV": {"HSE06": 26, "DD-r²SCAN": 25, "HISS": 28, "r²SCAN": 22}, "Huang_Rhys_factor": {"HSE06": 57.0, "DD-r²SCAN": 56.0, "HISS": 66.0, "r²SCAN": 32.0}}, {"charge": 0, "net_spin_μB": 1, "structure_in_HSE06": "One Al lies 0.49 Å from a 4-fold site of Ga, with 1 F at 1.72 Å and 3 N at 1.87 to 1.88 Å. One F lies between the sites, with 1 Al at 1.72 Å, 5 N at 2.10 to 2.54 Å and 4 Ga at 2.41 to 2.43 Å. Those two atoms are 1.72 Å apart.", "relaxation_is_a_rough_one_from_an_extended_curve_in": "HSE06, DD-r²SCAN, HISS and r²SCAN", "relaxation_energy_eV": {"HSE06": 3.47, "DD-r²SCAN": 3.56, "HISS": 3.97, "r²SCAN": 2.92}, "phonon_energy_meV": {"HSE06": 36, "DD-r²SCAN": 37, "HISS": 38, "r²SCAN": 35}, "Huang_Rhys_factor": {"HSE06": 94.0, "DD-r²SCAN": 95.0, "HISS": 100.0, "r²SCAN": 80.0}}], "electron_capture": {"reaction": "Al_Ga–F_i(+1) + e⁻ → Al_Ga–F_i(0)", "centre": "attractive", "energy_released_eV": {"HSE06": 2.46, "DD-r²SCAN": 2.96, "HISS": 3.03, "r²SCAN": 2.34}, "barrier_on_the_curves_eV": {"HSE06": 0.08, "DD-r²SCAN": 0.03, "HISS": 0.06, "r²SCAN": 0.04}, "no_cross_section": "No usable electron–phonon coupling was obtained."}, "hole_capture": {"reaction": "Al_Ga–F_i(0) + h⁺ → Al_Ga–F_i(+1)", "centre": "neutral", "energy_released_eV": {"HSE06": 0.75, "DD-r²SCAN": 0.73, "HISS": 1.03, "r²SCAN": 0.02}, "no_cross_section": "No usable electron–phonon coupling was obtained."}, "agreement_between_methods": {"the_level_lies": {"in the gap's lower half": "HSE06, DD-r²SCAN, HISS and r²SCAN"}, "the_lower_barrier_on_the_curves_is": {"the electron's": "HSE06, DD-r²SCAN, HISS and r²SCAN"}, "the_electron's_capture_is": {"not inverted": "HSE06, DD-r²SCAN, HISS and r²SCAN"}, "the_hole's_capture_is": {"not inverted": "HSE06, DD-r²SCAN, HISS and r²SCAN"}, "range_of_λ_among_the_hybrids_as_percent_of_its_mean": 16}, "atoms_in_HSE06": {"orbital_that_takes_the_carrier": "By Löwdin's projections at x = 0.44 and one k-point, which can make like atoms differ, it has 62% on N1 (mostly p), 18% on F1 (mostly p) and 6% on N6 (mostly p), and 2% on the half of the atoms that is furthest from the defect.", "bonds_and_near_distances_that_change_most_Å_from_+1_to_0": ["N1–F1 1.477 → 2.101", "Al1–F1 1.809 → 1.715", "Ga2–N1 1.973 → 1.879", "N1–Ga1 2.018 → 1.941", "N5–Ga4 2.023 → 1.968", "Ga3–N2 1.958 → 1.907"], "columns": "atom | place at x = 0, in Å from the defect's middle | move to x = 1, in Å | moments at x = 0 and 1, in μB | Bader charges likewise", "nearest_atoms": ["Al1 | -0.02 -0.17 -0.89 | -0.10 0.05 0.27 | 0.00 0.01 | 2.50 2.50", "F1 | 0.02 0.17 0.89 | -1.00 0.20 -0.11 | 0.00 0.08 | -0.61 -0.89", "N1 | -0.02 -0.20 2.32 | 0.09 -0.04 0.17 | 0.00 0.69 | -0.80 -1.24", "N2 | -1.61 -1.11 -0.88 | -0.03 -0.06 -0.08 | 0.00 0.00 | -1.90 -1.88", "N3 | 1.58 -1.11 -0.88 | -0.08 0.06 0.11 | 0.00 0.00 | -1.90 -1.90", "N4 | -0.02 1.70 -0.95 | 0.05 0.02 -0.01 | 0.00 0.00 | -1.86 -1.88", "Ga1 | -0.02 1.79 2.62 | 0.00 -0.09 -0.08 | 0.00 0.01 | 1.71 1.72", "N5 | -0.02 -0.18 -3.29 | -0.01 0.01 -0.09 | 0.00 0.00 | -1.78 -1.72", "Ga2 | 1.68 -1.17 2.56 | 0.02 0.00 -0.03 | 0.00 0.03 | 1.70 1.69", "Ga3 | -1.69 -1.15 -2.84 | 0.03 0.00 -0.03 | 0.00 0.00 | 1.68 1.69", "N6 | 1.59 -1.11 4.48 | 0.03 -0.01 0.01 | 0.00 0.07 | -1.68 -1.67", "Ga4 | -0.01 -0.18 -5.32 | 0.00 0.00 -0.03 | 0.00 0.00 | 1.68 1.69"]}, "curves_in_HSE06": {"columns": "x | Q in u½Å | the cell's energy in eV above its own minimum, of Al_Ga–F_i(+1) | of Al_Ga–F_i(0). Brackets mark a point that the curve leaves out, as one charge's electrons are changing their state there or before it, and a dash one that wasn't obtained.", "points": ["-1.03 | -5.45 | 2.651 | (5.208)", "-0.83 | -4.37 | 1.521 | (4.466)", "-0.54 | -2.84 | 0.570 | (3.525)", "-0.24 | -1.29 | 0.123 | (3.084)", "0.00 | 0.00 | 0.000 | (2.961)", "0.11 | 0.59 | 0.029 | 2.788", "0.22 | 1.17 | 0.115 | 2.235", "0.33 | 1.76 | 0.254 | 1.688", "0.44 | 2.35 | 0.433 | 1.193", "0.56 | 2.93 | 0.632 | 0.775", "0.67 | 3.52 | 0.834 | 0.443", "0.78 | 4.11 | 1.024 | 0.201", "0.89 | 4.70 | 1.195 | 0.051", "1.00 | 5.28 | (1.356) | 0.000", "1.18 | 6.26 | (1.665) | 0.153", "1.36 | 7.20 | (2.135) | 0.620", "1.53 | 8.11 | (2.872) | 1.425", "1.71 | 9.01 | (3.985) | 2.638"]}, "host_crystal": {"primitive_cell_Å": ["3.1839 0.0000 0.0000", "-1.5920 2.7574 0.0000", "0.0000 0.0000 5.1846"], "supercell_matrix": [[3, -1, 1], [-2, -3, 2], [1, -2, -2]], "nearest_image_Å": 12.6, "means_over_directions_in_r²SCAN": {"optical_permittivity": 5.43, "static_permittivity": 9.95, "mean_longitudinal_optical_phonon_meV": 91}, "masses_of_one_band_and_valley_in_HSE06": {"electron": {"density_of_states": 0.2, "harmonic_mean": 0.2}, "hole": {"density_of_states": 1.4, "harmonic_mean": 0.51}}}, "notes_on_the_results": {"notes_with_values_in_HSE06_unless_they_name_another_method": ["At the other charge's structure Al_Ga–F_i(+1) has a lower electronic state than the one whose values are given: by 0.53 eV in HISS (net spin 2 μB) and 0.39 eV in r²SCAN (net spin 2 μB).", "Al_Ga–F_i(0) is never the lowest charge (a negative U), by at least 0.03 eV: +1 and -1 are equal at 0.72 eV from the valence band's edge.", "When the lowest Al_Ga–F_i(+1) was given an electron, a carrier stayed spread over the cell as it relaxed.", "In HSE06, DD-r²SCAN, HISS and r²SCAN an atom moves by over 0.6 Å, so one straight vibration describes the change only roughly.", "In r²SCAN the relaxation energy of Al_Ga–F_i(+1) is from a calculated point that the curves leave out, where the carrier has partly spread. The extended curve passes above it, at 1.01 eV, since the spreading lowers that point and the extension can overshoot."]}, "run_times": ["HSE06 relaxation and search for lower electronic states in our DFT code, 4 runs (157 atoms): 21 to 37 s each on one H100.", "HSE06 in our DFT code: both charges' relaxations, the points of both curves, and the searches for lower electronic states (157 atoms): 274 s on one H100.", "HSE06 relaxation of the perfect supercell, and band edges in the primitive cell, in our DFT code (156 atoms): 16 s on one H200.", "DD-r²SCAN in our DFT code: both charges' relaxations, the points of both curves, and the searches for lower electronic states (157 atoms): 334 s on one H100.", "DD-r²SCAN relaxation of the perfect supercell, and band edges in the primitive cell, in our DFT code (156 atoms): 23 s on one H200.", "HISS in our DFT code: both charges' relaxations, the points of both curves, and the searches for lower electronic states (157 atoms): 355 s on one H100.", "HISS relaxation of the perfect supercell, and band edges in the primitive cell, in our DFT code (156 atoms): 27 s on one H200.", "r²SCAN in our DFT code: both charges' relaxations, the points of both curves, and the searches for lower electronic states (157 atoms): 1,076 s on 32 vCPUs (Intel Xeon 6975P-C).", "r²SCAN relaxation of the perfect supercell, and band edges in the primitive cell, in our DFT code (156 atoms): 24 s on 32 vCPUs (AMD EPYC)."]}